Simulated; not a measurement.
{"material": "amorphous Si₅₈Al₁₇Ge₁₃Y₁₂ oxide", "family": "silicate glasses and oxynitrides", "design": {"base": "Si", "second": "Y", "second_percent": 12, "third": "Al", "third_percent": 17, "fourth": "Ge", "fourth_percent": 13, "nitrogen": 0}, "nominal_atomic_percent": {"Al": 5.95, "Ge": 4.55, "O": 64.97, "Si": 20.32, "Y": 4.2}, "method": "The learned potential PET-MAD-S 1.6 cooled 6 melts of about 99 atoms (starting temperature 4200 to 4400 K) at 91 to 97 K/ps, with its pressure corrected to DFT's, to 45% of their starting temperature, and then to 300 K in a few ps. r²SCAN+rVV10 then relaxed each glass's atoms and volume at 0 K. Springs kept the hot anions from pairing. So fast a quench leaves more disorder than a real glass has, and the composition may really crystallise or unmix. VASP then calculated the cells in r²SCAN+rVV10 at one k-point, without spin. A cell counts as relaxed if no force is over 0.15 eV/Å. A learned potential proposes how the ions follow a strain or a field, and directions in which it slides are pinned. That can leave one cell's modulus a fifth too high. The moduli are Voigt's averages, an upper bound. Neighbours are counted within 1.32 times the cation's usual distance to its three nearest anions, and their means are over the cations. The mean bond length averages each kind of bond's median. The formation energy is from the elements' crystals and molecules, whose runs had their own cutoff and k-meshes, with no correction. The electrons' responses are plain r²SCAN's. The spectrum is of independent electrons on a finer mesh, with the empty bands raised by HSE06's shift. Tauc's line is fitted where α is 30,000 to 200,000 per cm, and no gap is given where it ends well below the cells' lowest transitions. The index is at 633 nm, from ε∞ in a finite field, with that spectrum's dispersion.", "check_against_measurements": {"summary": "Against measurements on dense films and bulk glasses of oxides and oxynitrides, this method's mean error, and its root-mean-square error in a change, were: density 1% low and 5% (45 cases); Young's modulus 18% low and 21% (29 cases); index 1% high and 3% (34 cases); dielectric constant κ 3% low and 37% (76 cases); Tauc gap 13% low and 23% (31 cases, and 1 with no value). Over amorphous materials of all sorts, they were 1% high and 2% for 50 bond lengths, and 1% high and 13% for 53 coordination numbers. No formation energy or thermal conductivity was compared.", "properties": {"density": {"bar": "met", "least_change_taken_as_resolved": "12%"}, "Young's modulus": {"bar": "missed, with an error in a change of 21% (23% among films), against a bar of 11% and 64% for predicting no change", "least_change_taken_as_resolved": "26%"}, "refractive index": {"bar": "missed, with an error in a change of 4.1% among films, against a bar of 3.5% and 19% for predicting no change", "least_change_taken_as_resolved": "7%"}, "dielectric constant κ": {"bar": "missed, with an error in a change of 37% (45% among films), against a bar of 15% and 90% for predicting no change", "least_change_taken_as_resolved": "45%"}, "Tauc gap": {"bar": "missed, with an error in a change of 23%, against a bar of 9% and 39% for predicting no change", "least_change_taken_as_resolved": "26%"}, "mean bond length": {"bar": "missed, with an error in a change of 2.7% among films, against a bar of 2% and 22% for predicting no change", "least_change_taken_as_resolved": "4%"}, "mean coordination number": {"bar": "missed, with an error in a change of 13% (15% among films), against a bar of 10% and 69% for predicting no change", "least_change_taken_as_resolved": "17%"}}}, "density_g_per_cm3": {"mean": 2.945, "standard_error": 0.042, "cells": 6}, "youngs_modulus_gpa": {"mean": 71.035, "standard_error": 3.215, "cells": 6}, "refractive_index": {"mean": 1.575, "standard_error": 0.006, "cells": 4}, "static_dielectric_constant": {"mean": 5.846, "standard_error": 0.171, "cells": 4}, "tauc_gap_ev": {"mean": 6.033, "standard_error": 0.08, "cells": 4}, "mean_coordination": {"mean": 4.327, "standard_error": 0.021, "cells": 6}, "mean_bond_length_angstrom": {"mean": 1.796, "standard_error": 0.006, "cells": 6}, "formation_energy_ev_per_atom": {"mean": -2.919, "standard_error": 0.008, "cells": 6}, "reuss_lower_bound_on_youngs_modulus_gpa": 63.763, "neighbours": {"Al": {"O": {"number": 4.114, "median_distance_angstrom": 1.76}}, "Ge": {"O": {"number": 4.037, "median_distance_angstrom": 1.748}}, "O": {"Al": {"number": 0.373, "median_distance_angstrom": 1.76}, "Ge": {"number": 0.282, "median_distance_angstrom": 1.748}, "Si": {"number": 1.254, "median_distance_angstrom": 1.623}, "Y": {"number": 0.422, "median_distance_angstrom": 2.375}}, "Si": {"O": {"number": 4.0, "median_distance_angstrom": 1.623}}, "Y": {"O": {"number": 6.52, "median_distance_angstrom": 2.375}}}, "spectrum": {"note": "Near and below the gap it includes the defect states that so fast a quench leaves.", "photon_energy_ev": [5.0, 5.5, 6.0, 6.5, 7.0, 7.5, 8.0, 8.5, 9.0], "epsilon_2": [0.003, 0.017, 0.037, 0.099, 0.23, 0.46, 0.693, 1.048, 1.193]}, "notes_on_the_results": {"remarks": ["HSE06's highest filled and lowest empty levels at Γ, which may be a defect's, lie 5.39, 5.02, 5.63, 5.12 eV apart in the cells. It puts the six levels on each side of the gap 1.25 eV further apart, on average, than r²SCAN does.", "Tauc's line is fitted to the cells' mean r²SCAN spectrum of independent electrons, raised by that much, where α is 30,000 to 200,000 cm⁻¹. α first reaches 10,000 cm⁻¹ at 6.10 eV and 100,000 cm⁻¹ at 7.55 eV.", "The cells' own indices are 1.582, 1.572, 1.586, 1.559, and those cells' mean density is 2.893 g/cm³."]}, "run_times": ["melt and quench on the learned potential PET-MAD-S 1.6 (with VASP's single points, to correct its pressure), 6 runs (97 to 100 atoms): 5,513 to 13,666 s each on 4 vCPUs (AMD EPYC).", "r²SCAN+rVV10 relaxation in VASP, 6 runs (97 to 100 atoms): 513 to 1,332 s each on 16 vCPUs (AMD EPYC, Intel Xeon).", "r²SCAN response to a field in VASP, 4 runs (97 to 100 atoms): 961 to 1,974 s each on 16 vCPUs (AMD EPYC, Intel Xeon).", "r²SCAN+rVV10 force constants in VASP, 4 runs (97 to 100 atoms): 909 to 1,380 s each on 16 vCPUs (AMD EPYC, Intel Xeon).", "r²SCAN+rVV10 elastic constants in VASP, 6 runs (97 to 100 atoms): 1,194 to 2,315 s each on 16 vCPUs (AMD EPYC, Intel Xeon).", "HSE06 levels in VASP, 4 runs (97 to 100 atoms): 211 to 485 s each on 16 vCPUs (AMD EPYC).", "r²SCAN optical spectrum in VASP, 4 runs (97 to 100 atoms): 515 to 748 s each on 16 vCPUs (AMD EPYC, Intel Xeon).", "r²SCAN response to a field in VASP (again, by damped steps, as the Born charges had missed their sum rule) (100 atoms): 3,288 s on 16 vCPUs (AMD EPYC)."]}